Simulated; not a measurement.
{"formula": "Mn15Si26", "space_group": "I-42d", "property": "a calculation that gave no result", "of": "relaxed structure and ground state", "method": {"name": "MS2", "program": "VASP 6.6.1", "in_general": "The crystal is relaxed with density functional theory in VASP, a plane-wave PAW code, using MS2, a meta-GGA functional, with spin. DFT starts from a learned potential's guess (PET-MAD or PET-OMat) where that lies near the starting structure, and from the starting structure too where the guess goes far. A few collinear magnetic orders are tried wherever a moment survives, and the relaxation keeps the starting symmetry unless such an order lowers it. All this is at 0 K, for perfectly ordered crystals, without zero-point energy, spin–orbit coupling, a Hubbard U or long-range dispersion forces. VASP gives the energies, forces and stresses, and our own optimiser moves the atoms and the cell, with the stress corrected for the finite cutoff. In our tests, runs on one structure settled in states up to 0.17 eV per atom apart, and volumes were up to 8% too small."}, "notes": ["Its times may leave out other runs that it had begun."], "structure": {"relaxed_in": null, "starting_structure": "a measured one from the Crystallography Open Database", "before_relaxation": {"space_group": "I-42d", "cell": {"a": 5.531, "c": 65.311}, "sites": [["Mn", "4a", 0, 0, 0], ["Mn", "8c", 0, 0, 0.0653], ["Mn", "8c", 0, 0, 0.133], ["Mn", "8c", 0, 0, 0.1996], ["Mn", "8c", 0, 0, 0.2669], ["Mn", "8c", 0, 0, 0.3326], ["Mn", "8c", 0, 0, 0.4013], ["Mn", "8c", 0, 0, 0.4644], ["Si", "8d", 0.3479, 0.25, 0.125], ["Si", "16e", 0.1485, 0.6811, 0.2189], ["Si", "16e", 0.1523, 0.2256, 0.8937], ["Si", "16e", 0.1555, 0.7161, 0.4881], ["Si", "16e", 0.1566, 0.1657, 0.432], ["Si", "16e", 0.1591, 0.1878, 0.1652], ["Si", "16e", 0.1642, 0.6833, 0.952]]}}, "notes_on_the_results": {"notes": ["It was stopped before it finished."]}, "run_times": {"this_calculation": ["The learned potential PET-OMat, first guess at the structure, which DFT may not use (82 atoms): 13 s on 4 vCPUs (AMD EPYC).", "VASP, MS2 single point (82 atoms, 25 k-points, spin-polarised, light settings): 89 min on 16 vCPUs (AMD EPYC).", "The learned potential PET-OMat, finite-difference Hessian to precondition DFT's relaxation (82 atoms): 21 s on 4 vCPUs (AMD EPYC).", "VASP, MS2 relaxation, unfinished (82 atoms, 49 k-points, spin-polarised): 10 h on 32 vCPUs (AMD EPYC).", "Together these used 344 vCPU-hours."]}}